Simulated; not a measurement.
{"formula": "Ti2CoPt", "space_group": "P4/mmm", "property": "orbital make-up of the electronic states", "method": {"name": "r²SCAN, with Löwdin's projections of the states", "program": "our DFT code", "known_error": "In our tests on 61 crystals, our DFT code and VASP agreed within 0.05 eV on a centre and 1 point on a share nine times in ten, but another choice of orbitals often changes a share by 10 to 60% of itself, and typically moves a centre by 0.1 eV, or by 0.3 for an early metal's d and 0.7 for a metal's p."}, "notes": ["Our DFT code projects the states on free atoms' orbitals, made orthogonal by Löwdin's method, and our own script averages over energy, so counts and shares are approximate.", "A shell's centre is the mean energy of the middle 80% of its filled states, over all its element's atoms, and its marks are the means around their 10% and 90% points. Its count includes its share of the bonds, so a formally empty shell has one too.", "Energies are from the Fermi level, and states are counted down to −12 eV, or −17 for Ti 3d. A shell may have gaps between its marks, so its centre is a mean and needn't be a level. Weight in a distant band can pull a mark far out, and the centre too.", "Densities of states are of both spins, and are converged to about 5%, except beside narrow peaks and in dips. Those at the Fermi level are averaged over about 0.1 eV, so beside a steep edge they take in its tail.", "The rest of the states lies in shells that aren't named, such as most elements' outer s, or in no orbital, as between the atoms. Most metals' empty p shells aren't projected on, so their neighbours' counts and shares take in part of that weight.", "These states are calculated without spin–orbit coupling, which would split Pt 5d.", "The remaining notes are on the crystal's structure and ground state.", "r²SCAN puts the magnetic metals Cr, Fe and Co too low in energy beside many of their compounds, so one that has been made can seem unstable, most of all where that element is among its competing phases.", "r²SCAN can give a metal moments that are too large, or that the real one lacks, and can choose the wrong order."], "structure": {"cell": {"a": 2.884, "c": 6.923}, "sites": [["Ti", "2g", 0, 0, 0.2272], ["Co", "1c", 0.5, 0.5, 0], ["Pt", "1d", 0.5, 0.5, 0.5]], "relaxed_in": "r²SCAN", "starting_structure": "a calculated one from the Alexandria database"}, "values": {"filled_shells": {"Ti 3d": {"electrons_per_atom": 2.9, "centre_eV": -2.31, "lower_mark_eV": -5.0, "upper_mark_eV": -0.3}, "Co 3d": {"electrons_per_atom": 7.8, "centre_eV": -2.7, "lower_mark_eV": -4.0, "upper_mark_eV": -1.4}, "Pt 5d": {"electrons_per_atom": 8.9, "centre_eV": -4.26, "lower_mark_eV": -5.8, "upper_mark_eV": -2.4}}, "states_at_the_fermi_level_per_eV_per_atom": 0.61, "mean_states_per_eV_per_atom_in_ranges_from_the_fermi_level": {"−1.5 to 0 eV": 0.64, "−0.3 to 0 eV": 0.67, "0 to 0.3 eV": 0.9, "0 to 1.5 eV": 1.27}, "shares_at_the_fermi_level_percent": {"Ti 3d": 71, "Co 3d": 11, "Pt 5d": 6, "the rest": 12}, "states_at_the_fermi_level_per_eV_per_atom_of_its_element": {"Ti 3d": 0.86, "Co 3d": 0.26, "Pt 5d": 0.15}}, "ground_state": {"method": "r²SCAN", "program": "our DFT code", "energy_above_hull_meV_per_atom": 81, "magnetic_order": "ferrimagnetic"}, "notes_on_the_results": {"notes": ["Within 1.5 eV of the Fermi level the density of states, per eV and atom and averaged over about 0.1 eV, is highest (1.54) at +1.45 eV. Within 1.5 eV of the Fermi level it is lowest (0.47) at −1.00 eV."]}, "run_times": {"this_property": ["Our DFT code, r²SCAN single point with density of states (4 atoms, 720 k-points, 5,290-point k-mesh for the density of states, spin-polarised): 51 s on 4 vCPUs (AMD EPYC)."]}}